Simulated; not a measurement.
{"formula": "Lu0.2In1.8Si2O7", "space_group": "C2/m", "property": "random alloy", "of": {"alloy": "(Lu1-xInx)2Si2O7", "x": 0.9}, "method": {"name": "r²SCAN on a special quasirandom cell of 110 atoms, at 0 K and without the entropy of mixing; the gap is HSE06's without spin–orbit coupling, self-consistent on one k-point, plus what a dense mesh adds in the end members, and with degenerate band edges averaged", "program": "The DFT code, and icet 4.0 for the arrangement"}, "notes": ["In our tests two codes' mixing energies differed by up to 1.3 meV per atom, which here would be 0.08 eV in the interaction parameter.", "The cell holds only 2 Lu atoms, so it is a rough stand-in for a random alloy, above all for the bowing.", "The distances are means over each shared site's 6 nearest atoms.", "Our list of phases has no other structure of this formula, so none was compared.", "Coordinates of k are in the reciprocal axes of the conventional cell."], "caution": "Some of these results are doubtful; see the notes after them.", "structure": {"cell": {"a": 6.663, "b": 8.651, "c": 4.711, "beta": 102.7}, "sites": [[{"Lu": 0.1, "In": 0.9}, "4g", 0, 0.3077, 0], ["Si", "4i", 0.22, 0, 0.4103], ["O", "2c", 0, 0, 0.5], ["O", "4i", 0.3889, 0, 0.717], ["O", "8j", 0.2351, 0.1553, 0.2187]], "relaxed_in": "r²SCAN", "starting_structure": "one between the relaxed Lu2Si2O7 and In2Si2O7, both begun in the structure of Lu2Si2O7, which is a measured one from the Crystallography Open Database"}, "values": {"band_gap_eV": 4.85, "band_gap_with_spin_orbit_eV": 4.8, "gap_type": null, "valence_top_at": "zone-boundary point k = (0, 0, 0.5)", "conduction_bottom_at": "Γ", "least_direct_gap_eV": 4.87, "bowing_at_this_x_eV": 0.57, "bowing_with_spin_orbit_eV": 1.06, "end_members_gaps_in_this_structure_eV": {"Lu2Si2O7": 6.54, "In2Si2O7": 4.72}, "mixing_energy_meV_per_atom": 1.4, "interaction_parameter_eV_per_shared_site": 0.086, "formation_energy_eV_per_atom": -2.607, "density_g_per_cm3": 5.14, "volume_Å3_per_atom": 12.04, "volume_above_vegards_law_percent": 0.0, "mean_nearest_neighbour_distances_Å": {"Lu–O": 2.22, "In–O": 2.18}}, "ground_state": {"method": "r²SCAN", "program": "dft", "energy_above_hull_meV_per_atom": 1}, "notes_on_the_results": {"notes": ["The direct and indirect gaps are too close to tell which is the smaller.", "The gap with spin–orbit coupling is HSE06's, less the 0.05 eV that the coupling takes from r²SCAN's gap in this cell.", "The structure is the supercell's average, in Lu2Si2O7's symmetry, and the atoms lie up to 0.10 Å from its sites. A learned potential took the relaxation's first steps, and DFT finished it.", "The formation energy is relative to tetragonal In, hcp Lu (ferromagnetic in r²SCAN, unlike the real metal; the moments lower it by about 25 meV per atom), diamond Si and O₂ molecules."], "on_the_method": {"known_error": "In our tests on crystals other than halides to which it gave 4 to 6 eV, HSE06 missed 14 measured band gaps by 0.4 eV on average, nearly always too narrow, and 28 edges of absorption by as much, either way."}}, "run_times": {"this_property": ["r²SCAN single point, 7 runs (11 atoms): from 6 s (75 k-points, spin-polarised) to 16 s (288 k-points) on 4 vCPUs, summing to 71 s.", "r²SCAN relaxation, 4 runs (11 atoms): from 5 s (48 k-points, 2 steps) to 12 s (60 k-points, 7 steps) on 4 vCPUs, summing to 37 s.", "r²SCAN relaxation (110 atoms, 2×2×2 k-mesh, 4 steps): 45 s on 16 vCPUs (AMD EPYC).", "r²SCAN single point with band energies, 5 runs (11 atoms): from 3 s (10 k-points, bands at 6 k-points) to 14 s (75 k-points, bands at 114 k-points) on 4 vCPUs, summing to 35 s.", "r²SCAN single point with band energies, 2 runs: 8 s (11 atoms, 80 k-points, bands at 148 k-points) and 27 s (110 atoms, 1 k-point, bands at 6 k-points) on 16 vCPUs (AMD EPYC).", "The learned potential PET-MAD, first guess at the structure, which DFT may not use (11 atoms): 18 s on 4 vCPUs (AMD EPYC).", "The learned potential PET-MAD, relaxations of the shaken end members, with the choice of their supercell (110 atoms): 67 s on 4 vCPUs (AMD EPYC).", "HSE06 single point with band energies, 4 runs (11 atoms, bands at 6 k-points): from 9 s (36 k-points) to 21 s (10 k-points) on 16 vCPUs, summing to 63 s.", "icet and the learned potential PET-MAD, search for a special quasirandom structure, and its relaxation to start DFT from (110 atoms): 64 s on 4 vCPUs (AMD EPYC).", "r²SCAN+SOC single point with band energies, 2 runs (11 atoms, 10 k-points, bands at 6 k-points): 5 to 10 s each on 4 vCPUs (AMD EPYC).", "r²SCAN+SOC single point with band energies (110 atoms, 1 k-point, bands at 2 k-points): 47 s on 16 vCPUs (AMD EPYC).", "HSE06 single point with unfolded bands (110 atoms, 1 k-point, bands at 5 k-points): 24 min on 16 vCPUs (AMD EPYC).", "Together these used 7.5 vCPU-hours.", "Its runs, timed or not, include those on its pure end members."]}}